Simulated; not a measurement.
{"formula": "Ho6Ni2Sn", "space_group": "Immm", "property": "Bader charges", "method": {"name": "r²SCAN, with Bader's analysis of the density", "program": "our DFT code", "known_error": "In our tests on ten compounds of lanthanides with 4f in the core, our DFT code's charge on the lanthanide was 0.03 to 0.08 e higher than VASP's, and no other element's differed by more."}, "notes": ["Sites are numbered by element in the order of the structure's list, and are given only where an element's atoms differ by 0.05 e or more.", "A Bader charge is not an oxidation state: in a salt it's usually smaller, and in an alloy it also counts how the atoms share the space.", "Our own script averages the atoms' charges, and gives any maximum of the density on a bond between two like atoms of a non-metal or metalloid to those atoms.", "Electrons between the atoms, as in an electride, count as an atom's unless the density has a maximum there.", "The values leave out spin–orbit coupling.", "The remaining notes are on the crystal's structure and ground state.", "Ho is calculated as trivalent, with its 4f electrons held in the core, so their moment and levels are left out. Its PAW file is pslibrary's, regenerated with an added f projector that was set by agreement with VASP.", "The ground state's values with spin–orbit coupling are our DFT code's without it, plus the changes that VASP finds in r²SCAN, since our DFT code can't add it with our PAW files that hold 4f electrons in the core."], "structure": {"cell": {"a": 9.222, "b": 9.633, "c": 10.031}, "sites": [["Ho", "8l", 0, 0.2939, 0.2296], ["Ho", "8m", 0.191, 0, 0.1737], ["Ho", "8n", 0.2949, 0.3189, 0], ["Ni", "4g", 0, 0.1464, 0], ["Ni", "4i", 0, 0, 0.3748], ["Sn", "2b", 0, 0.5, 0.5], ["Sn", "2d", 0.5, 0, 0.5]], "relaxed_in": "r²SCAN", "starting_structure": "a calculated one from the Materials Project"}, "values": {"mean_charges_e": {"Ho": 0.99, "Ni": -1.89, "Sn": -2.13}, "charges_of_unlike_sites_e": {"Ho1": 0.77, "Ho2": 1.07, "Ho3": 1.12, "Ni1": -1.82, "Ni2": -1.96, "Sn1": -2.23, "Sn2": -2.02}, "mean_basin_volumes_Å3": {"Ho": 22.1, "Ni": 24.5, "Sn": 41.0}}, "ground_state": {"method": "r²SCAN", "program": "our DFT code", "energy_above_hull_meV_per_atom": 35, "magnetic_order_without_4f_moments": "none"}, "notes_on_the_results": {"notes": ["The remaining notes are on the crystal's structure and ground state.", "Its lanthanide's own metal may have a lower magnetic order or stacking than we have counted, which could raise the energy above the hull slightly.", "In r²SCAN the crystal came out without moments, but a metal with much Ho can have a lower state with weak 5d moments, as the element has. Its formation energy, and any height above the hull, would then be slightly too high."]}, "run_times": {"this_property": ["Our DFT code, r²SCAN single point with Bader charges (18 atoms, 6×6×6 k-mesh): 32 s on 16 vCPUs (AMD EPYC)."]}}